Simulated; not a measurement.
{"series": "Permittivity and gap: perovskite SrMO₃ with 2 Sc for M and 1 O vacancy in 8 formula units, in the lowest arrangement found, stress-free", "what_changes": "M", "about": "These values are gathered from the members' own records, and the series may have further members that aren't given here. A pair of members is compared in the methods that have both. The methods disagree on it if two put it in opposite orders, each by more than any stated margin, and it's otherwise too close to tell if one is within that margin. Signs are counted likewise. A percentage is null where the mean size is within the margin. Agreement between methods doesn't show that they're right.", "quantities": [{"quantity": "1000 over the mean static permittivity"}, {"quantity": "the permittivity between fields of ±1 MV/cm along the most polarisable axis", "methods_and_checks": [{"for": ["Hf", "Zr"], "about": "DFT in VASP at 0 K, in small ordered cells, from structures that the learned potential PET-MAD proposed. Each functional has its own relaxations. For such cells it has no check against measurements. A doped cell is one arrangement in one shape of cell, either of which can decide the sign of a change."}, {"for": ["Ti"], "about": "DFT in VASP at 0 K, in small ordered cells, from structures that the learned potential PET-MAD proposed. Each functional has its own relaxations. Of the checks against measurements that bear on such cells, r²SCAN+rVV10 passed none and missed 1, as the members' records say. A doped cell is one arrangement in one shape of cell, either of which can decide the sign of a change."}], "agreement": {"margin": 4.0, "all methods": {"on_each_pair's_order": {"agree": 2, "disagree": 0, "too_close_to_tell": 1}}, "PBEsol against r²SCAN+rVV10": {"on_each_pair's_order": {"agree": 3, "disagree": 0}, "mean_difference": 4.2, "mean_absolute_difference_as_percent_of_the_mean_size": 6.0}}}, {"quantity": "the gap, in eV", "methods_and_checks": ["DFT in VASP at 0 K, in small ordered cells, from structures that the learned potential PET-MAD proposed. Each functional has its own relaxations, but for the hybrids and any G₀W₀, which are on the r²SCAN+rVV10 structures. Of the checks against measurements that bear on such cells, HSE06 passed 1 and missed none, as the members' records say. A doped cell is one arrangement in one shape of cell, either of which can decide the sign of a change."], "agreement": {"margin": 0.02, "all methods": {"on_each_pair's_order": {"agree": 2, "disagree": 1}}, "PBEsol against r²SCAN+rVV10": {"on_each_pair's_order": {"agree": 3, "disagree": 0}, "mean_difference": -0.32, "mean_absolute_difference_as_percent_of_the_mean_size": 9.9}, "HSE06 against r²SCAN+rVV10": {"on_each_pair's_order": {"agree": 3, "disagree": 0}, "mean_difference": 1.15, "mean_absolute_difference_as_percent_of_the_mean_size": 35.4}, "dielectric-dependent hybrid against r²SCAN+rVV10": {"on_each_pair's_order": {"agree": 2, "disagree": 1}, "mean_difference": 1.53, "mean_absolute_difference_as_percent_of_the_mean_size": 47.3}}}]}